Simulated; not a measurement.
{"formula": "Ag2Cu(NO3)4", "space_group": "P-1", "property": "surface energy and band edges", "of": {"face": "(1 0 0)", "terminations": ["half a plane of O, with NO (out of NO3) at 1.01 Å and O at 1.33 Å beneath it as cut", "2 O (out of NO3), with NO at 0.45 Å, half a plane of O at 0.93 Å and N at 1.23 Å beneath it as cut"]}, "method": {"name": "r²SCAN on a slab, with HSE06 for the band edges that are marked so", "program": "dft", "known_error": "Magnets with a gap are untested, and on ten faces of other crystals ionisation energies were on average 0.8 eV too low in r²SCAN and 0.4 eV off in HSE06, and up to 1.7 and 1.1 too low."}, "notes": ["The slab was started in the crystal's magnetic order, and no other was tried at the face.", "The moments are sizes, for each element's outermost atoms, however deep those lie. Each is within a sphere whose radius is about 0.4 of its atom's shortest bond, so a change in that bond at the face changes the value by that alone.", "The cut isn't flat, but goes round some atoms.", "The slab's two sides differ, so its energy and stress are their means, and any pair of numbers is in the order of the terminations.", "The slab's atoms weren't shaken in DFT, so any distortion that orders the orbitals at the face may have been missed. In our tests with a U on six faces whose ions have a choice of orbitals, shaking lowered two surface energies, by 12 and 23%.", "The slab is bare and stoichiometric. A learned potential (PET-OMat) chose its cut and starting positions, from which r²SCAN relaxed it, with its middle held. A reconstruction may have been missed.", "The remaining notes are on the crystal's structure and ground state.", "r²SCAN can choose the wrong magnetic order, or give one to a crystal that really has none."], "caution": "The crystal's structure or ground state is in some doubt; see the notes after the results.", "structure": {"cell": {"a": 7.549, "b": 8.035, "c": 8.623, "alpha": 66.06, "beta": 87.53, "gamma": 86.49}, "sites": [["Ag", "2i", 0.0552, 0.7965, 0.5321], ["Ag", "2i", 0.4263, 0.291, -0.0137], ["Cu", "1a", 0, 0, 0], ["Cu", "1h", 0.5, 0.5, 0.5], ["N", "2i", 0.0915, 0.3436, 0.778], ["N", "2i", 0.2253, 0.8489, 0.8369], ["N", "2i", 0.2946, 0.4026, 0.2978], ["N", "2i", 0.3975, 0.8664, 0.3085], ["O", "2i", 0.0344, 0.6789, 0.2959], ["O", "2i", 0.0967, 0.9168, 0.7406], ["O", "2i", 0.1393, 0.215, 0.9223], ["O", "2i", 0.1787, 0.4814, 0.7257], ["O", "2i", 0.2183, 0.8588, 0.9814], ["O", "2i", 0.2297, 0.4057, 0.1686], ["O", "2i", 0.2382, 0.311, 0.4436], ["O", "2i", 0.2933, 1.0008, 0.2657], ["O", "2i", 0.3582, 0.728, 0.448], ["O", "2i", 0.3559, 0.7733, 0.7987], ["O", "2i", 0.4294, 0.5005, 0.2831], ["O", "2i", 0.466, 0.1431, 0.7715]], "relaxed_in": "r²SCAN", "starting_structure": "a calculated one from the Materials Project", "slab": {"atoms": 114, "thickness_A": 22.6, "surface_cell": {"a": 8.62, "b": 8.04, "gamma": 113.9}}}, "values": {"mean_surface_energy_J_per_m2": 0.2, "ionisation_energy_eV": [7.24, 6.98], "electron_affinity_eV": [5.93, 5.67], "ionisation_energy_hse06_eV": [8.36, 8.09], "electron_affinity_hse06_eV": [5.01, 4.74], "mean_tensile_surface_stress_averaged_over_directions_N_per_m": 0.3, "outer_atoms_move_out_from_slab_middle_A": [{"O": -0.12}, {"O": {"least": -0.7, "greatest": -0.26}}], "moment_within_spheres_of_topmost_atoms_μB": [{"Cu": 0.64}, {"Cu": 0.64}], "their_moment_within_spheres_in_the_crystal_μB": [{"Cu": 0.65}, {"Cu": 0.65}]}, "ground_state": {"method": "r²SCAN", "program": "dft", "energy_above_hull_meV_per_atom": 0, "magnetic_order": "ferromagnetic", "kind_of_order_is_decided_in_this_method": false}, "notes_on_the_results": {"notes": ["The cut breaks 6.3 Ag–O (2.40 to 2.47 Å) bonds per nm², besides 4.7 Ag–O (2.85 Å) contacts, for the two new faces together.", "The remaining notes are on the crystal's structure and ground state.", "The magnetic order is undecided, since the lowest states are too close to rank with confidence.", "The gap depends on the order: in r²SCAN and on the same k-points, another state, with opposed spins and no net moment, has a gap that is 0.10 eV wider.", "Without a U, the gap in r²SCAN of a compound with moments on an open d shell can be several times too narrow."]}, "run_times": {"this_property": ["The learned potential PET-OMat, first guess at the structure, which DFT may not use (38 atoms): 20 s on 4 vCPUs (Intel Xeon).", "The learned potential PET-OMat, screening and relaxations of candidate slabs, 4 runs: from 4.3 min (at most 96 atoms, 1 face) to 18 min (at most 200 atoms, 9 faces) on 16 vCPUs (AMD EPYC), summing to 34 min.", "r²SCAN relaxation in a fixed cell, 6 runs (spin-polarised, cell with vacuum): from 70 s (76 atoms, 6 k-points, 8 steps) to 3.1 min (114 atoms, 6 k-points, 8 steps) on 16 vCPUs, summing to 14 min.", "r²SCAN single point, 14 runs (spin-polarised): from 17 s (38 atoms, 36 k-points) to 2.2 min (114 atoms, 9 k-points, cell with vacuum) on 16 vCPUs (AMD EPYC), summing to 15 min.", "r²SCAN single point with band energies, 4 runs (spin-polarised): from 14 s (38 atoms, 3×3×3 k-mesh, bands at 1 k-point) to 5.3 min (114 atoms, 9 k-points, bands at 20 k-points, cell with vacuum) on 16 vCPUs (AMD EPYC), summing to 13 min.", "HSE06 single point with band energies (38 atoms, 3×3×3 k-mesh, bands at 3 k-points, spin-polarised): 97 s on 32 vCPUs (AMD EPYC).", "HSE06 single point, 3 runs (76 atoms, 4 k-points, spin-polarised, cell with vacuum): 2.4 to 3.5 min each on 16 vCPUs (AMD EPYC), summing to 8.5 min.", "Together these used 23 vCPU-hours.", "These runs were for 3 cuts of its faces together."]}}